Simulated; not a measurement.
{"formula": "BeF2", "space_group": "P4_12_12", "property": "phonon spectrum", "method": {"name": "harmonic phonons by finite displacements in r²SCAN", "program": "The DFT code for the forces and phonopy 4.13 for the interpolation, with our own scripts for the force constants and sums", "known_error": "In our tests of r²SCAN on insulators without moments, the highest optical frequency at Γ, without any longitudinal shift, was typically 1.3% from the measured one (91 crystals) and the entropy at 298 K 1.2% (62), with nine in ten within about 6 and 4%, but one soft polar mode was 30% too low."}, "notes": ["The force constants are from frozen waves at 7 distinct wavevectors, on a superlattice that is at least 13 Å across.", "The LO–TO splitting is from Born charges and ε∞ found by perturbation theory with r²SCAN.", "The optical frequencies at Γ are without the shift of the longitudinal modes.", "The sums over the modes are given whether or not the crystal survives to each temperature, and leave out anharmonicity and thermal expansion.", "An instability between the calculated wavevectors could be missed, as could a weak one to a uniform strain.", "The Debye temperature is that of a Debye spectrum with the same mean frequency, and can lie far from the usual one, which rests on the sound waves.", "The dispersion's lines are in the reciprocal axes of the conventional cell, and run from Γ up to the wave that doubles the primitive cell. A point with * is interpolated, which is least sure for the lowest branches, and can make a real mode imaginary. At ζ = 0 the longitudinal modes have their shift for that direction.", "The remaining notes are on the crystal's structure and ground state.", "The gap of a halide in r²SCAN is typically 25 to 35% too narrow, by our tests."], "caution": "The crystal's structure or ground state is in some doubt; see the notes after the results.", "values": {"has_imaginary_modes": false, "highest_frequency_cm-1": 994, "optical_frequencies_at_gamma_cm-1": [38, 108, 125, 125, 202, 202, 206, 208, 215, 278, 303, 303, 345, 352, 366, 416, 416, 442, 534, 534, 698, 765, 767, 768, 768, 779, 815, 824, 828, 828, 831, 904, 904], "highest_longitudinal_frequency_at_gamma_cm-1": 994, "frequencies_at_zone_boundary_cm-1": {"R": [39, 39, 41, 41, 137, 137, 191, 191, 226, 226, 240, 240, 257, 257, 314, 314, 388, 388, 397, 397, 436, 436, 620, 620, 767, 767, 772, 772, 823, 823, 828, 828, 883, 883, 950, 950], "M": [39, 39, 54, 54, 185, 185, 188, 188, 252, 252, 270, 270, 290, 290, 314, 314, 318, 318, 326, 326, 533, 533, 546, 546, 766, 766, 768, 768, 863, 863, 864, 864, 907, 907, 913, 913], "X": [57, 57, 110, 110, 122, 122, 173, 173, 197, 197, 255, 255, 261, 261, 314, 314, 381, 381, 397, 397, 455, 455, 610, 610, 767, 767, 772, 772, 824, 824, 854, 854, 875, 875, 941, 941], "Z": [75, 75, 79, 79, 119, 119, 121, 121, 172, 172, 252, 252, 278, 278, 314, 314, 388, 388, 402, 402, 470, 470, 634, 634, 767, 767, 767, 767, 821, 821, 828, 828, 857, 857, 961, 961], "A": [91, 91, 91, 91, 160, 160, 160, 160, 260, 260, 260, 260, 301, 301, 301, 301, 336, 336, 336, 336, 530, 530, 530, 530, 769, 769, 769, 769, 874, 874, 874, 874, 899, 899, 899, 899]}, "dispersion_cm-1": {"(ζ, 0, 0)": {"ζ = 0": [0, 0, 0, 38, 108, 125, 125, 202, 202, 206, 208, 215, 278, 303, 304, 345, 352, 366, 416, 441, 442, 534, 535, 698, 765, 767, 768, 779, 815, 824, 828, 828, 831, 888, 904, 994], "ζ = 1/4*": [45, 46, 71, 71, 131, 131, 157, 169, 189, 204, 235, 237, 273, 279, 297, 339, 366, 373, 407, 427, 440, 500, 559, 666, 766, 768, 769, 778, 824, 826, 827, 836, 872, 890, 896, 982], "ζ = 1/2": [57, 57, 110, 110, 122, 122, 173, 173, 197, 197, 255, 255, 261, 261, 314, 314, 381, 381, 397, 397, 455, 455, 610, 610, 767, 767, 772, 772, 824, 824, 854, 854, 875, 875, 941, 941]}, "(ζ, ζ, 0)": {"ζ = 0": [0, 0, 0, 38, 108, 125, 125, 202, 202, 206, 208, 215, 278, 303, 304, 345, 352, 366, 416, 441, 442, 534, 535, 698, 765, 767, 768, 779, 815, 824, 828, 828, 831, 888, 904, 994], "ζ = 1/4*": [33, 47, 96, 102, 131, 156, 161, 169, 191, 228, 238, 244, 275, 276, 293, 332, 358, 363, 379, 406, 467, 529, 531, 637, 766, 768, 768, 776, 834, 842, 846, 863, 866, 889, 896, 968], "ζ = 1/2": [39, 39, 54, 54, 185, 185, 188, 188, 252, 252, 270, 270, 290, 290, 314, 314, 318, 318, 326, 326, 533, 533, 546, 546, 766, 766, 768, 768, 863, 863, 864, 864, 907, 907, 913, 913]}, "(0, 0, ζ)": {"ζ = 0": [0, 0, 0, 38, 108, 125, 125, 202, 202, 206, 208, 218, 278, 303, 303, 345, 352, 366, 416, 416, 455, 534, 534, 698, 765, 767, 768, 768, 815, 821, 828, 828, 831, 904, 904, 989], "ζ = 1/4*": [39, 52, 56, 64, 104, 107, 143, 166, 171, 196, 232, 244, 275, 293, 309, 325, 372, 377, 405, 417, 459, 494, 583, 677, 765, 766, 768, 769, 820, 824, 826, 830, 833, 879, 934, 981], "ζ = 1/2": [75, 75, 79, 79, 119, 119, 121, 121, 172, 172, 252, 252, 278, 278, 314, 314, 388, 388, 402, 402, 470, 470, 634, 634, 767, 767, 767, 767, 821, 821, 828, 828, 857, 857, 961, 961]}}, "density_of_states": {"bin_width_cm-1": 50, "percent_of_modes": [4, 6, 6, 7, 8, 8, 6, 8, 2, 4, 1, 2, 2, 1, 0, 11, 8, 8, 4, 2]}, "mean_frequency_cm-1": 464, "mean_frequency_by_element_cm-1": {"Be": 715, "F": 339}, "debye_temperature_of_the_mean_frequency_K": 890, "widest_gap_cm-1": 67, "branch_groups": [{"branches": 24, "range_cm-1": [0, 698], "kinetic_energy_percent": {"F": 88, "Be": 12}}, {"branches": 4, "range_cm-1": [765, 779], "kinetic_energy_percent": {"Be": 60, "F": 40}}, {"branches": 8, "range_cm-1": [815, 994], "kinetic_energy_percent": {"Be": 82, "F": 18}}], "zero_point_energy_meV_per_atom": 86.3, "vibrational_free_energy_meV_per_atom": {"50 K": 86, "100 K": 84, "200 K": 75, "298 K": 60, "600 K": -17, "1000 K": -173}, "vibrational_entropy_J_per_K_mol_atoms": {"50 K": 1.8, "100 K": 5.1, "200 K": 11.8, "298 K": 17.6, "600 K": 31.2, "1000 K": 42.9}, "isochoric_heat_capacity_J_per_K_mol_atoms": {"50 K": 3.0, "100 K": 6.9, "200 K": 12.6, "298 K": 16.5, "600 K": 21.9, "1000 K": 23.7}, "isochoric_specific_heat_at_298_K_J_per_g_K": 1.05, "mean_on_site_force_constant_N_per_m": {"Be": 303, "F": 190}, "rms_displacement_along_one_axis_at_298_K_Å": {"Be": 0.121, "F": 0.157}, "rms_displacement_along_one_axis_at_0_K_Å": {"Be": 0.064, "F": 0.07}, "rms_displacement_by_axis_at_298_K_Å": {"Be": {"c": 0.123, "perpendicular to c": 0.119}, "F": {"c": 0.149, "perpendicular to c": 0.161}}}, "measured": ["Measured on BeF2 (amorphous): Debye temperature 390 K (low-temperature limit).", "Measured on BeF2 (P3121): heat capacity 51.84 J/(mol K) (298.15 K, adiabatic calorimetry).", "Measured on BeF2 (P3121): heat capacity 51.81 J/(mol K) (298.15 K, evaluated compilation).", "Measured on BeF2 (phase not stated): standard entropy 53.4 J/(mol K) (298 K).", "Measured on BeF2 (alpha): standard entropy 53.35 J/(mol K)."], "structure": {"cell": {"a": 4.695, "c": 6.354}, "sites": [["Be", "4a", 0.1845, 0.1845, 0], ["F", "8b", 0.132, 0.7669, 0.4431]], "relaxed_in": "r²SCAN", "starting_structure": "a calculated one from the Materials Cloud three-dimensional crystals database, as copied in the data set Massive Atomic Diversity"}, "ground_state": {"method": "r²SCAN", "program": "dft", "energy_above_hull_meV_per_atom": 6, "magnetic_order": "none"}, "notes_on_the_results": {"notes": ["The zone's boundary is listed only where a wave doubles the cell. The softest mode there has 91% of its kinetic energy on F, and moves the atoms mostly perpendicular to c. F moves furthest.", "The remaining notes are on the crystal's structure and ground state.", "The crystal lies 6 meV per atom above another structure of this formula, a measured one (COD 4324085) in space group P3_121."]}, "run_times": {"this_property": ["r²SCAN single point, 11 runs (12 atoms, 128 k-points): 19 to 29 s each on 4 vCPUs (Intel Xeon), summing to 4.8 min.", "r²SCAN single point, 52 runs: from 4 s (24 atoms, 4×4×4 k-mesh) to 42 s (48 atoms, 32 k-points) on 16 vCPUs, summing to 14 min.", "r²SCAN DFPT permittivity and Born charges with their ground state (12 atoms, 64 k-points, further k-points of its own for the field's response): 16 s on 4 vCPUs (Intel Xeon).", "phonopy, phonon spectrum and thermal properties from given force constants (12 atoms): 3 s on 4 vCPUs (Intel Xeon).", "phonopy, phonon density of states from given force constants (12 atoms): 1 s on 4 vCPUs (Intel Xeon).", "phonopy, phonon dispersion from given force constants (12 atoms): 1 s on 4 vCPUs (Intel Xeon).", "Together these used 4.1 vCPU-hours."]}}